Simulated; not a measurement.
{"formula": "C26H22Bi2Br6S4", "space_group": "P-1", "property": "orbital make-up of the electronic states", "method": {"name": "r²SCAN+rVV10, with Löwdin's projections of the states", "program": "our DFT code", "known_error": "In our tests on 61 crystals, our DFT code and VASP agreed within 0.05 eV on a centre and 1 point on a share nine times in ten, but another choice of orbitals often changes a share by 10 to 60% of itself, and typically moves a centre by 0.1 eV, or by 0.3 for an early metal's d and 0.7 for a metal's p."}, "notes": ["Our DFT code projects the states on free atoms' orbitals, made orthogonal by Löwdin's method, and our own script averages over energy, so counts and shares are approximate.", "A shell's centre is the mean energy of the middle 80% of its filled states, over all its element's atoms, and its marks are the means around their 10% and 90% points. Its count includes its share of the bonds, so a formally empty shell has one too.", "Energies are from the valence-band top, and states are counted down to −12 eV, or −17 for C 2p, Bi 6s, Bi 6p, S 3p and Br 4p. A shell may have gaps between its marks, so its centre is a mean and needn't be a level. Weight in a distant band can pull a mark far out, and the centre too.", "The shares of the highest filled and the lowest empty state are means over any states that are degenerate with them. Those within 0.3 eV can differ, since a flatter band nearby can outweigh that state.", "The rest of the states lies in shells that aren't named, such as most elements' outer s, or in no orbital, as between the atoms.", "These states are calculated without spin–orbit coupling, which would split Bi 6p and Br 4p.", "The remaining notes are on the crystal's structure and ground state.", "Without spin–orbit coupling, the gap in r²SCAN+rVV10 of a compound of Pb, Bi or Po can be far wider than the real one, as it is in PbTe and Bi₂Te₃.", "With spin–orbit coupling a gap in r²SCAN+rVV10 is usually too narrow, so it needn't be nearer the real one than the gap without."], "structure": {"cell": {"a": 6.835, "b": 9.502, "c": 13.503, "alpha": 78.51, "beta": 89.01, "gamma": 71.33}, "sites": [["C", "2i", 0.0641, 0.4582, 0.1022], ["C", "2i", 0.1005, 0.0164, 0.1581], ["C", "2i", 0.0886, 0.5894, 0.9316], ["C", "2i", 0.1082, 0.1956, 0.7976], ["C", "2i", 0.1545, 0.5495, 0.0344], ["C", "2i", 0.1714, 0.308, 0.7339], ["C", "2i", 0.2054, 0.5241, 0.3726], ["C", "2i", 0.1936, 0.1393, 0.896], ["C", "2i", 0.3051, 0.6032, 0.0692], ["C", "2i", 0.3255, 0.3556, 0.7672], ["C", "2i", 0.3441, 0.1895, 0.9302], ["C", "2i", 0.4151, 0.2965, 0.8659], ["C", "2i", 0.4324, 0.6514, 0.0994], ["Bi", "2i", 0.2332, 1.0066, 0.5958], ["H", "2i", 0.0489, 0.902, 0.8715], ["H", "2i", 0.1137, 0.4266, 0.1816], ["H", "2i", 0.1626, 0.6553, 0.8783], ["H", "2i", 0.1883, 0.9641, 0.0993], ["H", "2i", 0.144, 0.0547, 0.946], ["H", "2i", 0.1904, 0.0718, 0.1929], ["H", "2i", 0.23, 0.4028, 0.3857], ["H", "2i", 0.2449, 0.5648, 0.2963], ["H", "2i", 0.2991, 0.548, 0.4274], ["H", "2i", 0.3727, 0.4422, 0.7175], ["H", "2i", 0.4078, 0.1469, 1.0075], ["S", "2i", 0.0709, 0.8691, 0.2566], ["S", "2i", 0.0653, 0.3785, 0.6083], ["Br", "2i", 0.0054, 0.8073, 0.6082], ["Br", "2i", 0.4569, 0.8295, 0.4587], ["Br", "2i", 0.4633, 0.8251, 0.7614]], "relaxed_in": "r²SCAN+rVV10", "starting_structure": "a measured one from the Crystallography Open Database"}, "values": {"filled_shells": {"C 2p": {"electrons_per_atom": 3.1, "centre_eV": null, "lower_mark_eV": null, "upper_mark_eV": -1.6}, "Bi 6s": {"electrons_per_atom": 2.0, "centre_eV": -10.29, "lower_mark_eV": -13.5, "upper_mark_eV": -4.1}, "Bi 6p": {"electrons_per_atom": 2.0, "centre_eV": null, "lower_mark_eV": null, "upper_mark_eV": -2.7}, "H 1s": {"electrons_per_atom": 0.7, "centre_eV": -6.1, "lower_mark_eV": -10.4, "upper_mark_eV": -3.6}, "S 3p": {"electrons_per_atom": 4.0, "centre_eV": null, "lower_mark_eV": null, "upper_mark_eV": -0.7}, "Br 4p": {"electrons_per_atom": 5.4, "centre_eV": -2.24, "lower_mark_eV": -4.0, "upper_mark_eV": -1.4}}, "shares_within_0.3_eV_of_the_valence_band_top_percent": {"C 2p": 83, "S 3p": 12, "Br 4p": 3, "Bi 6p": 1, "H 1s": 1, "the rest": 1}, "shares_within_0.3_eV_of_the_conduction_band_bottom_percent": {"C 2p": 48, "Bi 6p": 31, "Br 4p": 9, "S 3p": 4, "the rest": 7}, "shares_of_the_highest_filled_state_percent": {"C 2p": 84, "S 3p": 11, "Br 4p": 3, "H 1s": 1, "Bi 6p": 1, "the rest": 1}, "shares_of_the_lowest_empty_state_percent": {"C 2p": 88, "Bi 6p": 5, "Br 4p": 2, "S 3p": 1, "the rest": 4}}, "ground_state": {"method": "r²SCAN+rVV10", "program": "our DFT code", "energy_above_hull_meV_per_atom": 176, "magnetic_order": "none"}, "notes_on_the_results": {"notes": ["Part of C 2p lies far down, among the s bands, which pull its lower mark down to −12.1 eV, and can pull its centre too, which comes out at −5.73 eV, so neither is given as a value.", "Part of Bi 6p lies far down, among the s bands, which pull its lower mark down to −12.8 eV, and can pull its centre too, which comes out at −4.56 eV, so neither is given as a value.", "Part of S 3p lies far down, among the s bands, which pull its lower mark down to −9.0 eV, and can pull its centre too, which comes out at −3.62 eV, so neither is given as a value."]}, "run_times": {"this_property": ["Our DFT code, r²SCAN+rVV10 single point with density of states (60 atoms, 36 k-points, 315-point k-mesh for the density of states): 5.0 min on 16 vCPUs (AMD EPYC)."]}}